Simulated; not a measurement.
{"formula": "Au6InAl", "space_group": "C2/m", "property": "orbital make-up of the electronic states", "method": {"name": "r²SCAN, with Löwdin's projections of the states", "program": "our DFT code", "known_error": "In our tests on 61 crystals, our DFT code and VASP agreed within 0.05 eV on a centre and 1 point on a share nine times in ten, but another choice of orbitals often changes a share by 10 to 60% of itself, and typically moves a centre by 0.1 eV, or by 0.3 for an early metal's d and 0.7 for a metal's p."}, "notes": ["Our DFT code projects the states on free atoms' orbitals, made orthogonal by Löwdin's method, and our own script averages over energy, so counts and shares are approximate.", "A shell's centre is the mean energy of the middle 80% of its filled states, over all its element's atoms, and its marks are the means around their 10% and 90% points. Its count includes its share of the bonds, so a formally empty shell has one too.", "Energies are from the Fermi level, and states are counted down to −12 eV, or −17 for In 5s, In 5p and Al 3p. A shell may have gaps between its marks, so its centre is a mean and needn't be a level. Weight in a distant band can pull a mark far out, and the centre too.", "Densities of states are of both spins, and are converged to about 5%, except beside narrow peaks and in dips. Those at the Fermi level are averaged over about 0.1 eV, so beside a steep edge they take in its tail.", "These states are calculated without spin–orbit coupling, which would split Au 5d and In 5p."], "caution": "Some of these results are doubtful; see the notes after them.", "values": {"filled_shells": {"Au 5d": {"electrons_per_atom": 9.7, "centre_eV": -4.71, "lower_mark_eV": -6.5, "upper_mark_eV": -2.9}, "In 5s": {"electrons_per_atom": 1.3, "centre_eV": -5.92, "lower_mark_eV": -9.2, "upper_mark_eV": -0.7}, "In 5p": {"electrons_per_atom": 2.3, "centre_eV": -4.32, "lower_mark_eV": -7.8, "upper_mark_eV": -0.6}, "Al 3p": {"electrons_per_atom": 2.3, "centre_eV": -4.59, "lower_mark_eV": -7.9, "upper_mark_eV": -0.8}}, "states_at_the_fermi_level_per_eV_per_atom": 0.32, "mean_states_per_eV_per_atom_in_ranges_from_the_fermi_level": {"−1.5 to 0 eV": 0.3, "−0.3 to 0 eV": 0.33, "0 to 0.3 eV": 0.32, "0 to 1.5 eV": 0.27}, "shares_at_the_fermi_level_percent": {"Au 5d": 21, "In 5p": 14, "Al 3p": 11, "In 5s": 8, "the rest": 46}, "states_at_the_fermi_level_per_eV_per_atom_of_its_element": {"Au 5d": 0.089, "In 5s": 0.2, "In 5p": 0.37, "Al 3p": 0.29}}, "structure": {"cell": {"a": 7.267, "b": 7.162, "c": 6.49, "beta": 120.68}, "sites": [["Au", "4i", 0.2224, 0, 0.5269], ["Au", "8j", 0.1035, 0.2812, 0.7552], ["In", "2a", 0, 0, 0], ["Al", "2b", 0, 0.5, 0]], "relaxed_in": "r²SCAN", "starting_structure": "a calculated one from the Alexandria database"}, "ground_state": {"method": "r²SCAN", "program": "our DFT code", "energy_above_hull_meV_per_atom": 49, "magnetic_order": "none"}, "notes_on_the_results": {"notes": ["Within 1.5 eV of the Fermi level the density of states, per eV and atom and averaged over about 0.1 eV, is highest (0.36) at −0.45 eV. Within 1.5 eV of the Fermi level it is lowest (0.22) at +1.45 eV.", "The rest of the states lies in shells that aren't named, such as most elements' outer s, or in no orbital, as between the atoms. At the Fermi level it is so large that the named shells are a poor description. Most metals' empty p shells aren't projected on, so their neighbours' counts and shares take in part of that weight."]}, "run_times": {"this_property": ["Our DFT code, r²SCAN single point with density of states (8 atoms, 448 k-points, 2,352-point k-mesh for the density of states): 33 s on 16 vCPUs (AMD EPYC)."]}}